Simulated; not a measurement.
{"formula": "CaRh3GeSi", "space_group": "P-6m2", "property": "Bader charges", "method": {"name": "r²SCAN, with Bader's analysis of the density", "program": "our DFT code", "known_error": "In our tests on over 100 crystals, our DFT code's and VASP's mean charges of an element differed by 0.01 e in the median, and by about 0.3 e at most, in perchlorates, where our DFT code's match a calculation with all the electrons."}, "notes": ["A Bader charge is not an oxidation state: in a salt it's usually smaller, and in an alloy it also counts how the atoms share the space.", "Our own script averages the atoms' charges, and gives any maximum of the density on a bond between two like atoms of a non-metal or metalloid to those atoms.", "Electrons between the atoms, as in an electride, count as an atom's unless the density has a maximum there."], "values": {"mean_charges_e": {"Ca": 1.46, "Rh": -0.77, "Ge": 0.21, "Si": 0.65}, "mean_basin_volumes_Å3": {"Ca": 13.6, "Rh": 19.8, "Ge": 14.4, "Si": 12.2}}, "structure": {"cell": {"a": 5.633, "c": 3.621}, "sites": [["Ca", "1a", 0, 0, 0], ["Rh", "3k", 0.5034, 0.4966, 0.5], ["Ge", "1c", "1/3", "2/3", 0], ["Si", "1e", "2/3", "1/3", 0]], "relaxed_in": "r²SCAN", "starting_structure": "a calculated one from the Open Quantum Materials Database"}, "ground_state": {"method": "r²SCAN", "program": "our DFT code", "energy_above_hull_meV_per_atom": 27, "magnetic_order": "none"}, "run_times": {"this_property": ["Our DFT code, r²SCAN single point with Bader charges (6 atoms, 1,134 k-points): 26 s on 4 vCPUs (AMD EPYC)."]}}